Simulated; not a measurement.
{"formula": "Ni2Mo3O8", "space_group": "P6_3mc", "property": "formation and cohesive energy", "units": {"formation energy": "eV per atom", "cohesive energy": "eV per atom"}, "notes": ["These energies are for 0 K, without zero-point motion, and without spin–orbit coupling unless their method names it.", "The starting structure is a calculated one from the Materials Cloud three-dimensional crystals database, as copied in the data set Massive Atomic Diversity, with 26 atoms in the primitive cell.", "The ground states with a U are in r²SCAN+U (U = 2.4 eV on Ni and 2.7 eV on Mo) and PBE+U (U = 6.2 eV on Ni and 4.38 eV on Mo).", "Each ground state has the lowest of a few collinear magnetic orders, which needn't be the real crystal's.", "A method without structure_from relaxed the crystal itself. Its time sums all of its runs on this crystal, with any search of magnetic orders. A method with structure_from starts from that ground state, whose runs its time leaves out, and so does one with relaxed_again_from, which then relaxes the crystal by its own method. Runs on elements and free atoms, which many crystals share, are mostly left out too. Machines differ, so like runs' times can differ severalfold. K-points are counted before symmetry."], "notes_on_several_methods": [{"methods": ["LDA", "PBEsol", "optB86b-vdW"], "note": "The ground state's runs didn't search the filling of the open d or f shell, so a state of lower energy, perhaps with a gap, may have been missed."}], "caution": "Some of these results are doubtful; see the notes after them.", "calculated": {"the local density approximation": [{"method": "LDA", "program": "our DFT code", "notes": ["Its PAW files were made for PBE, and in tests two programs' LDA formation energies typically differed by 0.01 eV per atom, and by 0.02 in oxides."], "values": {"formation energy": -1.828}, "magnetic_order": "ferrimagnetic", "vCPU_hours": 10, "longest_run": "Our DFT code, LDA single point (26 atoms, 486 k-points, spin-polarised): 2.5 min on 16 vCPUs (AMD EPYC)"}], "GGAs": [{"method": "BLYP", "program": "our DFT code", "values": {"formation energy": -1.657}, "magnetic_order": "antiferromagnetic", "vCPU_hours": 14, "longest_run": "Our DFT code, BLYP relaxation (52 atoms, 45 k-points, spin-polarised, 9 steps): 4.9 min on 16 vCPUs (Intel Xeon)"}, {"method": "PBE", "program": "VASP 6.6.1", "values": {"formation energy": -1.532}, "magnetic_order": "antiferromagnetic, undecided"}, {"method": "PBE", "program": "our DFT code", "values": {"formation energy": -1.528}, "magnetic_order": "antiferromagnetic", "vCPU_hours": 3.9, "longest_run": "Our DFT code, PBE single point (26 atoms, 48 k-points, spin-polarised): 3.4 min on 4 vCPUs (AMD EPYC)"}, {"method": "PBEsol", "program": "our DFT code", "values": {"formation energy": -1.589}, "magnetic_order": "ferrimagnetic, undecided", "vCPU_hours": 11, "longest_run": "Our DFT code, PBEsol single point (26 atoms, 48 k-points, spin-polarised): 4.3 min on 4 vCPUs (AMD EPYC)"}, {"method": "PBEsol", "program": "VASP 6.6.1", "values": {"formation energy": -1.596}, "magnetic_order": "ferrimagnetic, undecided"}, {"method": "revPBE", "program": "our DFT code", "values": {"formation energy": -1.393}, "magnetic_order": "antiferromagnetic", "vCPU_hours": 12, "longest_run": "Our DFT code, revPBE relaxation (52 atoms, 45 k-points, spin-polarised, 9 steps): 3.3 min on 16 vCPUs (Intel Xeon)"}, {"method": "RPBE", "program": "our DFT code", "values": {"formation energy": -1.387}, "magnetic_order": "antiferromagnetic", "vCPU_hours": 11, "longest_run": "Our DFT code, RPBE relaxation (52 atoms, 45 k-points, spin-polarised, 9 steps): 2.1 min on 16 vCPUs (Intel Xeon)"}], "GGAs with dispersion forces": [{"method": "BEEF-vdW", "program": "VASP 6.6.1", "values": {"formation energy": -1.528}, "magnetic_order": "antiferromagnetic, undecided"}, {"method": "optB86b-vdW", "program": "VASP 6.6.1", "values": {"formation energy": -1.681}, "magnetic_order": "ferromagnetic, undecided"}, {"method": "optB88-vdW", "program": "VASP 6.6.1", "values": {"formation energy": -1.767}, "magnetic_order": "ferromagnetic, undecided"}, {"method": "PBE+D3", "program": "our DFT code", "caution": "Some of these results are doubtful; see the notes after them.", "values": {"formation energy": -1.53}, "magnetic_order": "antiferromagnetic", "vCPU_hours": 6.5, "longest_run": "Our DFT code, PBE+D3 single point (26 atoms, 48 k-points, spin-polarised): 5.0 min on 4 vCPUs (AMD EPYC)", "notes_on_the_results": {"notes": ["Its relaxed structure has space group Cmc2_1."]}}, {"method": "rev-vdW-DF2", "program": "VASP 6.6.1", "values": {"formation energy": -1.671}, "magnetic_order": "antiferromagnetic"}, {"method": "revPBE+D3", "program": "our DFT code", "caution": "Some of these results are doubtful; see the notes after them.", "values": {"formation energy": -1.409}, "magnetic_order": "antiferromagnetic", "vCPU_hours": 5.7, "longest_run": "Our DFT code, revPBE+D3 single point with band energies (52 atoms, 96 k-points, bands at 19 k-points, spin-polarised): 6.4 min on 16 vCPUs (Intel Xeon)", "notes_on_the_results": {"notes": ["Its relaxed structure has space group Cmc2_1."]}}, {"method": "rVV10", "program": "VASP 6.6.1", "values": {"formation energy": -1.715}, "magnetic_order": "ferromagnetic, undecided"}, {"method": "vdW-DF-cx", "program": "VASP 6.6.1", "values": {"formation energy": -1.622}, "magnetic_order": "antiferromagnetic", "notes_on_the_results": {"notes": ["Its relaxed structure has space group Cmc2_1."]}}], "meta-GGAs": [{"method": "LAK", "program": "VASP 6.6.1", "values": {"formation energy": -1.941}, "magnetic_order": "ferromagnetic, undecided"}, {"method": "revTPSS", "program": "VASP 6.6.1", "notes": ["In our tests this functional took one or more elements, which it isn't run on, to energies that seem too low by over 0.1 eV per atom. A compound could do the same."], "values": {"formation energy": -1.521}, "magnetic_order": "ferromagnetic, undecided"}, {"method": "r²SCAN", "program": "our DFT code", "values": {"formation energy": -1.817, "cohesive energy": 5.58}, "magnetic_order": "antiferromagnetic, undecided", "vCPU_hours": 39, "H100_GPU_hours": 0.013, "longest_run": "Our DFT code, r²SCAN single point (26 atoms, 384 k-points, spin-polarised): 14 min on 16 vCPUs (Intel Xeon)"}, {"method": "r²SCAN+D3", "program": "our DFT code", "caution": "Some of these results are doubtful; see the notes after them.", "values": {"formation energy": -1.82}, "magnetic_order": "ferromagnetic", "vCPU_hours": 37, "longest_run": "Our DFT code, r²SCAN+D3 relaxation (26 atoms, 100 k-points, spin-polarised, 24 steps): 9.4 min on 16 vCPUs (Intel Xeon)"}, {"method": "r²SCAN+rVV10", "program": "our DFT code", "values": {"formation energy": -1.857, "cohesive energy": 5.75}, "magnetic_order": "antiferromagnetic", "vCPU_hours": 9.3, "longest_run": "Our DFT code, r²SCAN+rVV10 relaxation (52 atoms, 96 k-points, spin-polarised, 8 steps): 11 min on 16 vCPUs (AMD EPYC)"}], "functionals with a Hubbard U": [{"method": "PBE+U", "program": "our DFT code", "is_fitted_to_such_measurements": true, "notes": ["The reference energies of O₂, F₂, Cl₂ and each metal with a U, and most values of U, were fitted to measured formation enthalpies, which may have included this crystal's."], "values": {"formation energy": -1.625}, "magnetic_order": "ferrimagnetic", "vCPU_hours": 7.7, "longest_run": "Our DFT code, PBE+U search for the lowest filling of the orbitals (26 atoms, 18 k-points, spin-polarised, light settings): 18 min on 4 vCPUs (Intel Xeon)"}, {"method": "r²SCAN+U", "program": "our DFT code", "is_fitted_to_such_measurements": true, "notes": ["The reference energies of O₂, F₂, Cl₂ and each metal with a U, and most values of U, were fitted to measured formation enthalpies, which may have included this crystal's."], "values": {"formation energy": -1.674}, "magnetic_order": "ferromagnetic, undecided", "vCPU_hours": 15, "H100_GPU_hours": 0.0033, "longest_run": "Our DFT code, r²SCAN+U search for the lowest filling of the orbitals (26 atoms, 18 k-points, spin-polarised, light settings): 31 min on 4 vCPUs (Intel Xeon Platinum 8259CL)"}], "hybrid functionals": [{"method": "HSE06+D3", "program": "our DFT code", "notes": ["Elemental Ni's magnetic order and energy are in doubt, since its d orbitals have several states. In our tests in HSE06, a ferromagnet of lower symmetry lay 0.05 eV per atom below the cubic one that was compared."], "caution": "Some of these results are doubtful; see the notes after them.", "values": {"formation energy": -1.766}, "magnetic_order": "antiferromagnetic, undecided", "vCPU_hours": 25, "longest_run": "Our DFT code, HSE06+D3 single point (52 atoms, 4 k-points, spin-polarised): 24 min on 16 vCPUs (Intel Xeon)"}]}, "without_a_value": [{"methods": ["SCAN in VASP"], "why": "Our set-up doesn't run it."}, {"methods": ["AM05 in VASP"], "why": "It ran, and gave no value of this that we count. Its report says: Elemental O couldn't be calculated in AM05, so there is no formation energy."}, {"methods": ["r²SCAN in ABINIT"], "why": "It gave no result. The electrons did not reach self-consistency."}, {"methods": ["r²SCAN-L in VASP"], "why": "Our set-up doesn't run it."}, {"methods": ["OFR2 in VASP"], "why": "Our set-up doesn't run it."}], "notes_on_the_results": {"notes_on_several_methods": [{"methods": ["PBE+D3", "revPBE+D3", "r²SCAN+D3", "HSE06+D3"], "note": "D3's coefficients change steeply with this crystal's size, which may have given it a false cell, energy, modulus or magnetic order."}]}}